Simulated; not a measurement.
{"formula": "Li10B14O25Cl2", "space_group": "F23", "property": "second-order optical susceptibility", "method": {"name": "r²SCAN perturbation theory to third order, for the electrons at low frequency with the ions held", "program": "The DFT code, with our own scripts for the figures over directions", "known_error": "In our tests on 17 crystals with gaps over 1.5 eV in r²SCAN, a main entry was typically 15% from the one measured with infrared light and at worst 3 times it, in NaNO₂, and small entries were far rougher."}, "notes": ["The response has local fields but no excitons, and keeps r²SCAN's own gap, which is about 7.1 eV on its k-mesh, though a mesh can miss the band edges.", "d is half of χ⁽²⁾, in Voigt's notation with x, y and z along a, b and c. Symmetry, and Kleinman's at low frequency, gives the entries that aren't listed, and all change sign in the inverted crystal.", "A powder's d is Kurtz and Perry's root mean square over orientations, which ignores phase matching. The largest d is a size, without its sign.", "Miller's ratio is the powder's d over the cube of the mean linear susceptibility.", "A direction in square brackets is a lattice vector's.", "The remaining notes are on the crystal's structure and ground state.", "The gap in r²SCAN is typically 20 to 30% too narrow, by our tests."], "structure": {"cell": {"a": 12.093}, "sites": [["Li", "16e", 0.1153, 0.1153, 0.1153], ["Li", "24f", 0.2929, 0, 0], ["B", "16e", 0.3309, 0.3309, 0.3309], ["B", "16e", 0.8507, 0.8507, 0.8507], ["B", "24g", 0.5007, 0.25, 0.25], ["O", "4c", 0.25, 0.25, 0.25], ["O", "48h", 0.0677, 0.1507, 0.7719], ["O", "48h", 0.0702, 0.2316, 0.3477], ["Cl", "4a", 0, 0, 0], ["Cl", "4b", 0.5, 0.5, 0.5]], "relaxed_in": "r²SCAN", "starting_structure": "a calculated one from the Materials Project"}, "values": {"powder_d_pm_per_V": 0.08, "largest_d_with_pump_and_harmonic_polarised_alike_pm_per_V": 0.11, "light_polarised_for_that_d": "along [111]", "d_pm_per_V": {"d14": -0.09}, "refractive_index": 1.641, "miller_ratio_pm_per_V": 0.016}, "ground_state": {"method": "r²SCAN", "program": "dft", "energy_above_hull_meV_per_atom": 0, "magnetic_order": "none"}, "run_times": {"this_property": ["r²SCAN DFPT Raman tensors and χ⁽²⁾ with their ground state (51 atoms, 2×2×2 k-mesh, further k-points of its own for the field's response): 66 s on 16 vCPUs (Intel Xeon)."]}}